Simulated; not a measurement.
{"formula": "Rb2NiTiS4", "space_group": "P-1", "property": "refractive index and optical absorption", "method": {"name": "r²SCAN+rVV10 by independent particles, moved to HSE06's gap, without excitons, local fields, phonons or spin–orbit coupling", "program": "dft", "known_error": "We have no test on magnets, and in our tests on 54 other crystals with direct gaps over 1.2 eV, it missed the refractive index measured below the gap by 3% on average."}, "notes": ["HSE06 can open a false gap in a magnetic chalcogenide, pnictide or intermetallic compound of V, Cr, Fe, Co or Ni that is really a metal, or make a real gap far too wide: in one of our tests three times the measured one.", "The onsets share the error of HSE06's gap. In our tests on 44 magnetic insulators of 3d metals, HSE06 missed the measured gap, mostly an edge of absorption, by 0.7 eV on average, and was usually too wide.", "Coordinates of k are in the reciprocal axes of the conventional cell.", "The remaining notes are on the crystal's structure and ground state.", "Without a U, the gap in r²SCAN+rVV10 of a compound with moments on an open d shell can be several times too narrow.", "r²SCAN+rVV10 can choose the wrong magnetic order, or give one to a crystal that really has none."], "caution": "Some of these results are doubtful; see the notes after them.", "values": {"refractive_index_at_long_wavelengths": 2.09, "electronic_permittivity": 4.39, "refractive_index_at_589_nm": 2.24, "refractive_index_at_589_nm_by_polarisation": {"perpendicular to the ab plane": 2.09, "at 23° from a": 2.14, "at 38° from b": 2.48}, "birefringence_at_long_wavelengths": 0.288, "birefringence_at_589_nm": 0.388, "abbe_number": null, "onset_of_direct_absorption_at_1_per_μm_eV": 2.59, "onset_above_band_gap_eV": 0.06, "onset_of_direct_absorption_at_10_per_μm_eV": 2.69, "direct_absorption_at_589_nm_per_μm": 0, "efficiency_of_an_ideal_solar_cell_0.5_μm_thick_by_direct_absorption_percent": 9.9}, "structure": {"cell": {"a": 7.141, "b": 10.687, "c": 12.121, "alpha": 100.51, "beta": 95.13, "gamma": 104.97}, "sites": [["Rb", "2i", 0.0217, 0.2707, 0.1049], ["Rb", "2i", 0.1457, 0.8983, 0.6041], ["Rb", "2i", 0.3449, 0.5963, 0.394], ["Rb", "2i", 0.4687, 0.2175, 0.8954], ["Ni", "2i", 0.1934, 0.4405, 0.7657], ["Ni", "2i", 0.3197, 0.0654, 0.2655], ["Ti", "2i", 0.0656, 0.8115, 0.2496], ["Ti", "2i", 0.4399, 0.6864, 0.7496], ["S", "2i", 0.0297, 0.9643, 0.1499], ["S", "2i", 0.0615, 0.616, 0.1398], ["S", "2i", 0.1423, 0.5785, 0.6504], ["S", "2i", 0.1842, 0.2438, 0.6515], ["S", "2i", 0.324, 0.2673, 0.3609], ["S", "2i", 0.3576, 0.9101, 0.3601], ["S", "2i", 0.4481, 0.8878, 0.8494], ["S", "2i", 0.4943, 0.5467, 0.8597]], "relaxed_in": "r²SCAN+rVV10", "starting_structure": "a calculated one from the Alexandria database"}, "ground_state": {"method": "r²SCAN+rVV10", "program": "dft", "energy_above_hull_meV_per_atom": 31, "magnetic_order": "ferrimagnetic"}, "notes_on_the_results": {"notes": ["Every transition is moved up by 1.45 eV, which makes the least direct gap 2.59 eV, as in HSE06. The band gap in HSE06 is 2.54 eV, and without a phonon or the flip of a spin nothing is absorbed between the two.", "The transition across r²SCAN+rVV10's least direct gap, at a point near k = (−0.33, 0.31, 0.11), is weak: its Kane energy 2|p|²/m is 0.03 eV, as a mean over polarisations. That is summed over the 2 transitions within about 0.03 eV of the lowest. The first transition at that point whose mean Kane energy is 1 eV or more lies 1.94 eV higher. But absorption is strong just above that gap, so the transition across the least direct gap doesn't describe the edge.", "The polarisations' onsets lie close together: their spread, from where one reaches 1 per μm to where all do, is 0.04 eV.", "Up to 10 eV, the mean ε₂, smoothed by 0.1 eV, has 5 peaks, of which the lowest in energy and the most prominent are 2.3 at 2.9 eV, 5.4 at 4.8 eV, 4.4 at 5.9 eV and 4.6 at 6.5 eV.", "The mean index rises by 0.2710 from 656 to 486 nm, for an Abbe number of 4.6, which doesn't count, since the crystal absorbs at or near those wavelengths.", "Sunlight (AM1.5G) offers 5.8 mA/cm² above the band gap of 2.54 eV, of which a film 500 nm thick on a mirror, with no reflection at its front, absorbs 4.8 by direct transitions. With only the radiative loss of a perfect absorber with that gap, a film's efficiency would be 9.9%. That is as uncertain as the absorption near the edge.", "The shift exceeds the gap that it corrects, so the strength of the absorption near the edge is uncertain. Where that absorption is strong, the index is uncertain too, even at long wavelengths. In a magnet one shift for all transitions is crude, and those within an ion's own shell, which colour many such crystals, are missing.", "The remaining notes are on the crystal's structure and ground state.", "The crystal's relaxation began in space group Fddd with 16 atoms in the primitive cell, and didn't keep that symmetry.", "Its opposed Ni moments are equal, as in an antiferromagnet, and it counts as ferrimagnetic only because no symmetry relates their sites."]}, "run_times": {"this_property": ["HSE06 single point with band energies (32 atoms, 6 k-points, bands at 9 k-points, spin-polarised): 1.9 min on 32 vCPUs (Intel Xeon).", "r²SCAN+rVV10 single point with independent-particle optics (32 atoms, 60 k-points, 30-point k-mesh for the optics, 339 bands, k·p interpolation between the k-points, spin-polarised): 6.4 min on 16 vCPUs (Intel Xeon).", "r²SCAN+rVV10 single point with independent-particle optics (32 atoms, 60 k-points, 1 k-point for the optics, 89 empty bands, spin-polarised): 4.6 min on 16 vCPUs (Intel Xeon).", "Together these used 4.0 vCPU-hours."]}}